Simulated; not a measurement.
{"formula": "SnTa2O6", "space_group": "C2/c", "property": "core-level binding energy in X-ray photoemission", "of": {"line": "Ta 4f7/2"}, "method": {"name": "HSE06 without the valence electrons' spin–orbit coupling, with a core electron taken out of one atom in a supercell of 72 atoms, and the valence electrons relaxed (ΔSCF)", "program": "dft", "known_error": "In our tests without moments, this calculation in HSE06 put 15 measured lines of elements past Ti too low by 0.4 to 2.8 eV, so only differences between one element's crystals should be set against measurements."}, "notes": ["The hole leaves the supercell charged. The DFT code adds 0.38 eV for its periodic images, with the electrons' permittivity of 5.2 to 6.1 that it gives in r²SCAN.", "Counted from the valence band's top, an energy tells as much of that top as of the atom's charge, and a spectrum that is counted from the Fermi level would lie higher.", "By the DFT code's own estimate, its PAW data for the atom with the hole could move these energies by up to 0.25 eV.", "The energies are the calculation's own, with no measured line to set their scale. In the supercell, the DFT code's search for a lower state of the electrons was off. Satellites, vibrations and surfaces are left out.", "The remaining notes are on the crystal's structure and ground state.", "The gap in r²SCAN is typically 20 to 30% too narrow, by our tests."], "structure": {"cell": {"a": 17.264, "b": 4.87, "c": 5.556, "beta": 91.38}, "sites": [["Sn", "4e", 0, 0.2289, 0.25], ["Ta", "8f", 0.1699, 0.2434, 0.6635], ["O", "8f", 0.073, 0.08, 0.5945], ["O", "8f", 0.1442, 0.4594, 0.928], ["O", "8f", 0.2188, 0.062, 0.3515]], "relaxed_in": "r²SCAN", "starting_structure": "a calculated one from the Materials Project"}, "values": {"binding_energy_from_the_valence_band_top_eV": 24.38, "counted_from": "the valence band's top"}, "ground_state": {"method": "r²SCAN", "program": "dft", "energy_above_hull_meV_per_atom": 0, "magnetic_order": "none"}, "notes_on_the_results": {"notes": ["The same calculation in plain r²SCAN gives 25.07 eV. Part of that difference is the core's own, and alike in all of the element's crystals.", "The energies include +0.09 eV, by which a finer search of the k-points moves their zero in the ground state's own functional.", "The remaining notes are on the crystal's structure and ground state.", "The crystal's relaxation began in space group Cc with 18 atoms in the primitive cell, and ended within 0.03 Å of the higher symmetry of space group C2/c."]}, "run_times": {"this_property": ["HSE06 single point (18 atoms, 32 k-points): 21 s on 16 vCPUs (AMD EPYC).", "r²SCAN DFPT permittivity and Born charges with their ground state (18 atoms, 100 k-points, 100-point k-mesh for the density and further k-points of its own for the field's response): 14 s on 16 vCPUs (AMD EPYC).", "pydefect, image-charge correction: 2 s on 4 vCPUs (AMD EPYC).", "HSE06 ΔSCF core-level binding energy from a ground state and a spin-polarised core-hole run (72 atoms, 8 k-points): 55 min on 32 vCPUs (AMD EPYC).", "r²SCAN single point (18 atoms, 32 k-points): 11 s on 4 vCPUs (AMD EPYC).", "r²SCAN ΔSCF core-level binding energy from a ground state and a spin-polarised core-hole run (72 atoms, 8 k-points): 2.0 min on 16 vCPUs (AMD EPYC).", "Together these used 30 vCPU-hours."]}}